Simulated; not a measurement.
{"formula": "RbTa(PO4)2", "space_group": "P-3", "property": "spin–orbit splittings at the band edges", "method": {"name": "r²SCAN with spin–orbit coupling", "program": "dft", "known_error": "In our tests on 11 semiconductors with no atom heavier than tellurium, r²SCAN's split-off energies were typically 5% under the measured ones (in Carrier and Wei, arXiv:cond-mat/0403409), while its gaps are usually too narrow, and its spin splittings have had only one test against measurement (Sakano et al., arXiv:1205.3005)."}, "notes": ["The bands, and so the gap, were made self-consistent with spin–orbit coupling, with no atom moved.", "The crystal has an inversion, which with time reversal keeps every level twofold, so no band's spins are split.", "The remaining notes are on the crystal's structure and ground state.", "In a wide-gap oxide of Ti, V, Nb, Ta, Mo or W, the gap in r²SCAN is typically 0 to 15% below the measured edge of absorption, by our tests.", "With spin–orbit coupling a gap in r²SCAN is usually too narrow, so it needn't be nearer the real one than the gap without."], "structure": {"cell": {"a": 5.052, "c": 8.55}, "sites": [["Rb", "1a", 0, 0, 0], ["Ta", "1b", 0, 0, 0.5], ["P", "2d", "1/3", "2/3", 0.2947], ["O", "2d", "1/3", "2/3", 0.122], ["O", "6g", 0.097, 0.352, 0.3659]], "relaxed_in": "r²SCAN", "starting_structure": "a calculated one from the Open Quantum Materials Database"}, "values": {"r²SCAN_gap_without_the_coupling_eV": 4.22, "r²SCAN_gap_with_the_coupling_eV": 4.11, "valence_top_at": "A", "conduction_bottom_at": "Γ", "valence_spin_splitting_meV": 0, "valence_spin_splitting_coefficient_α_eV_Å": 0, "conduction_spin_splitting_meV": 0, "conduction_spin_splitting_coefficient_α_eV_Å": 0}, "ground_state": {"method": "r²SCAN", "program": "dft", "energy_above_hull_meV_per_atom": 0, "magnetic_order": "none"}, "notes_on_the_results": {"notes": ["Without the coupling, neither edge is a threefold level that lies clear of the other bands, so no split-off energy is given."]}, "run_times": {"this_property": ["r²SCAN+SOC single point with band energies (12 atoms, 75 k-points, with a search for the band edges over many further k-points): 9 s on 16 vCPUs (Intel Xeon)."]}}